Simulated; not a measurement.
{"property": "capture of carriers at a defect's level", "host": "α-quartz SiO₂", "formula": "SiO2", "space_group": "P3_221", "defect": "Hf on a site of Si next to P on a site of Si", "symbol": "Hf_Si–P_Si", "level": "(+1/0)", "series": ["Capture at the levels of Hf_Si–P_Si in α-quartz SiO₂", "Capture at the (+1/0) level of Hf_Si in α-quartz SiO₂, alone and with a neighbouring defect", "Capture at the (+1/0) level of P_Si in α-quartz SiO₂, alone and with a neighbouring defect"], "method": "Every value is calculated by DFT, and not measured, in our plane-wave PAW DFT code. Each is under its method's name: the screened hybrid HSE06; DD-r²SCAN, which is r²SCAN with a share of 1/ε∞ = 0.417 of unscreened exact exchange; the middle-range hybrid HISS; or plain r²SCAN, whose gap is too narrow. The cell has 144 sites, on r²SCAN's lattice, with one mean-value k-point and smooth cutoffs centred on 510 eV (HSE06 and HISS) and 540 eV (DD-r²SCAN and r²SCAN). Each charge's start came from a search of many sites, shapes and spins in r²SCAN and HSE06, on an earlier build. HSE06 relaxed those starts. To find two states that a downhill path joins, one charge's structure is then given the other charge and relaxed. Each method relaxed both states at those spins, and followed each along the line through the minima, with closed shells kept unpolarised. Lower electronic states were searched for at both minima's structures, and not at the other points. The points take a looser SCF tolerance than the default, which moved a test's energy by under 0.2 meV. Where the carrier leaves its orbital on the defect, the difference of the two curves is extended as a straight line. Levels have Kumagai and Oba's correction (Phys. Rev. B 89, 195205), and count from that method's own band edges. The ions beyond the cell are added, as a second vibration that a point charge displaces, to the relaxation energies, Huang–Rhys factors, light, barriers and cross-sections. Cross-sections follow Alkauskas, Yan and Van de Walle (Phys. Rev. B 90, 075202), on each method's anharmonic curves. All take HSE06's electron–phonon coupling with the bands within 26 meV of the edge, uncorrected for the cell's charge, and a point charge's Sommerfeld factor at HSE06's harmonic mean mass. That analysis is by our own code. There is no spin–orbit coupling, dispersion term, vibrational entropy or narrowing of the gap by vibrations.", "lab_check": {"result": "This kind missed most of the marks that were set before it was compared with measurements. Only its levels passed. The figures are HSE06's, mostly for Si, Ge and GaN, and no gate oxide or silicon nitride was checked.", "levels": "Passed in HSE06 and DD-r²SCAN, and missed in the other two. 55 of 57 were found, and missed by 0.13 eV on average (10% of the gap), and by up to 0.67. DD-r²SCAN's missed by 0.13, HISS's by 0.18 and r²SCAN's by 0.28. Differences within a host missed by 0.14 eV, which is 90% of their mean size, though those over 0.2 eV had the right sign in 93% of pairs. The only three in oxides (Ga₂O₃ and ZnO) were all about 0.4 eV too shallow (34 to 71% of their depth). HSE06's gaps of GaN and AlN are 8% too narrow, and the other hybrids' 5 to 16% too wide. Oxides' gaps may be further off.", "relaxation_energies": "Missed. 20 were too large by 0.17 eV on average (53% of the measured mean), as an offset and not a factor, and the other hybrids' were larger still. In GaN about 0.07 eV of that comes from how the measured ones are defined. Changes within a host were good to 28%, and those over 0.1 eV had the right sign in 96% of pairs. Ten phonon energies were 37% too low, largely as they leave out the ions beyond the cell.", "light": "Missed. All 16 energies were too low, by 0.45 eV on average (17%; DD-r²SCAN's missed by 12% and HISS's by 11%) and by up to 1.3 in ZnO, though changes over 0.2 eV within a host all had the right sign. Ten widths in GaN were within 11% on average, but their order was unreliable.", "cross_sections": "Missed badly. 30 of 44 got a value. The 16 that release under three times their relaxation energy were off by a median factor of 10, and by up to 10⁵. The other 14 were off by a median factor of about 6,000, and by up to 10¹⁰ or more, nearly all too low, as were all 7 at attractive centres.", "barriers": "Missed. The cross-sections' own had a value for only 11, which missed by 0.02 eV on average, or as much as their size. Of the 16 classical barriers on the curves, 8 were under 0.1 eV, and the rest were 0.12 to 2.3 eV. So a high barrier or a small cross-section here doesn't show that the real capture is slow."}, "known_error": "A random sample, of 69 levels of 25 defects, was repeated in HSE06 in a cell about twice as large, at one k-point. In gaps over 2 eV the levels moved by 0.3% of the gap on average, the relaxation energies by 1.5% of their mean and the barriers by 5% of theirs. In narrower gaps those were 1.3%, 7% and 27%, the last mostly in a few cases. Cross-sections typically moved under twofold, but at worst by over 10⁵ (in Ge). By the later, fuller set of those repeats, about one in nine distances between the minima, and one in seven Huang–Rhys factors, moved by 10% or more. Searching 26 crossings in all coordinates changed their barriers by about 20% of their mean, and lowered 5 by over 0.1 eV. In a small cell, VASP's HSE06 repeated 172 sums of the two relaxation energies to 0.3% of their mean in the wider gaps, and to 0.5% in the narrower. In one more it ended in another electronic state, and was 55% higher. A barrier that rests on an extended curve is rough. Searching 61 defects again, with three times the random moves, found a lower state at 7 of their 183 stable charges (4%).", "definitions": "Q is the mass-weighted distance along the straight line from the higher charge's minimum (x = 0) to the lower's (x = 1). A charge's relaxation energy is its energy at the other's structure above its own minimum. Its phonon energy is from the cell's curvature along Q about that minimum, and its Huang–Rhys factor counts the phonons in its relaxation. A barrier on the curves is the least classical energy at which the two states meet, with the carrier at its band's edge. Tunnelling or a crossing off the line can make a real activation energy far lower, and a repulsive centre's field adds to it. Marcus's is (released − λ)²/4λ, for the mean relaxation energy λ, where the two are within twofold. A capture is inverted if it releases more than the final charge's relaxation energy. Light's energies are vertical ones, between the level and that band's edge. They're given where they lie in the gap and both charges keep the carrier on the defect, and don't show that it glows. A width is at half height, for a Gaussian. It takes one vibration along the line for all those in the cell, and so is narrower than they would give wherever soft and stiff ones both take part. A cross-section is for direct capture by many phonons alone, into one final structure, and is the coefficient over √(3kT/m), with the density-of-states mass. It leaves out capture through excited or hydrogen-like states, other vibrations, Auger capture and light, so a real one can be far larger. The carrier is taken to be in its band, though many oxides trap holes by themselves. A host's atom between the sites, with an empty site beside it, has sometimes just swung aside by about 1 Å, with its bonds whole. A small v is a vacancy.", "notes_with_values_in_HSE06_unless_they_name_another_method": ["Some of these results are doubtful; see the notes after them."], "band_gap_eV": {"HSE06": 7.82, "DD-r²SCAN": 10.58, "HISS": 8.97, "r²SCAN": 6.61}, "level_above_valence_band_eV": {"HSE06": 6.31, "DD-r²SCAN": 8.12, "HISS": 7.16, "r²SCAN": 5.29}, "distance_between_the_minima_u½Å": {"HSE06": 6.93, "DD-r²SCAN": 7.15, "HISS": 7.14, "r²SCAN": 7.0}, "longest_move_of_an_atom_Å": {"HSE06": 0.68, "DD-r²SCAN": 0.7, "HISS": 0.69, "r²SCAN": 0.69}, "part_of_each_relaxation_energy_from_ions_beyond_the_cell_eV": 0.33, "states": [{"charge": 1, "net_spin_μB": 0, "structure_in_HSE06": "One Hf lies on a 4-fold site of Si, with 4 O at 1.90 to 1.99 Å. One P lies on a 4-fold site of Si, with 4 O at 1.51 to 1.53 Å. Those two atoms are 3.28 Å apart.", "relaxation_energy_eV": {"HSE06": 3.88, "DD-r²SCAN": 4.22, "HISS": 4.17, "r²SCAN": 3.74}, "phonon_energy_meV": {"HSE06": 28, "DD-r²SCAN": 28, "HISS": 28, "r²SCAN": 27}, "Huang_Rhys_factor": {"HSE06": 130.0, "DD-r²SCAN": 140.0, "HISS": 140.0, "r²SCAN": 130.0}}, {"charge": 0, "net_spin_μB": 1, "structure_in_HSE06": "One Hf lies 0.30 Å from a 4-fold site of Si, with 5 O at 1.91 to 2.82 Å. One P lies 0.44 Å from a 4-fold site of Si, with 4 O at 1.57 to 1.73 Å. Those two atoms are 3.17 Å apart.", "relaxation_is_a_rough_one_from_an_extended_curve_in": "HSE06, DD-r²SCAN, HISS and r²SCAN", "relaxation_energy_eV": {"HSE06": 3.9, "DD-r²SCAN": 4.65, "HISS": 4.54, "r²SCAN": 3.58}, "phonon_energy_meV": {"HSE06": 29, "DD-r²SCAN": 30, "HISS": 29, "r²SCAN": 28}, "Huang_Rhys_factor": {"HSE06": 130.0, "DD-r²SCAN": 150.0, "HISS": 150.0, "r²SCAN": 120.0}}], "electron_capture": {"reaction": "Hf_Si–P_Si(+1) + e⁻ → Hf_Si–P_Si(0)", "centre": "attractive", "energy_released_eV": {"HSE06": 1.51, "DD-r²SCAN": 2.46, "HISS": 1.81, "r²SCAN": 1.32}, "barrier_rests_on_an_extended_curve_in": "HSE06, DD-r²SCAN, HISS and r²SCAN", "barrier_on_the_curves_eV": {"DD-r²SCAN": "0.1 to 0.3, by where the extension begins"}, "Marcus's_barrier_eV": {"HSE06": 0.36, "DD-r²SCAN": 0.22, "HISS": 0.37, "r²SCAN": 0.37}, "absorbed_light_that_frees_the_carrier_eV": {"HSE06": 5.4, "DD-r²SCAN": 6.68, "HISS": 5.97, "r²SCAN": 5.05}, "doubts_on_the_cross_section": "An attractive centre often captures much faster through its hydrogen-like states.", "direct_multiphonon_cross_section_at_300_K_cm²": {"HSE06": 7.8e-19, "HISS": 2.9e-19, "r²SCAN": 6.2e-19}, "its_range_among_the_hybrids_in_decades": 0.4, "in_HSE06": {"coupling_eV_per_u½Å": 0.073, "coupling_taken_at": "Hf_Si–P_Si(0)", "Sommerfeld_factor_at_300_K": 25.0, "coefficient_at_300_K_cm³_per_s": 1.3e-11, "cross_section_cm²": {"150 K": 3.6e-23, "450 K": 4.4e-17}, "its_activation_energy_near_300_K_eV": 0.3}}, "hole_capture": {"reaction": "Hf_Si–P_Si(0) + h⁺ → Hf_Si–P_Si(+1)", "centre": "neutral", "energy_released_eV": {"HSE06": 6.31, "DD-r²SCAN": 8.12, "HISS": 7.16, "r²SCAN": 5.29}, "Marcus's_barrier_eV": {"HSE06": 0.38, "DD-r²SCAN": 0.77, "HISS": 0.45, "r²SCAN": 0.18}, "emitted_light_eV": {"HSE06": 2.43, "DD-r²SCAN": 3.9, "HISS": 3.0, "r²SCAN": 1.55}, "its_width_at_0_K_eV": {"HSE06": 0.75, "DD-r²SCAN": 0.78, "HISS": 0.78, "r²SCAN": 0.72}, "direct_multiphonon_cross_section_at_300_K_cm²": {"HSE06": 1.6e-23, "DD-r²SCAN": "under 1e-24", "HISS": "under 1e-24", "r²SCAN": 6.7e-20}, "in_HSE06": {"coupling_eV_per_u½Å": 0.0072, "coupling_taken_at": "Hf_Si–P_Si(0)", "Sommerfeld_factor_at_300_K": 1.0, "coefficient_at_300_K_cm³_per_s": 9.1e-17, "cross_section_cm²": {"150 K": "under 1e-24", "450 K": 2e-22}, "its_activation_energy_near_300_K_eV": 0.14}}, "agreement_between_methods": {"the_level_lies": {"in the gap's upper half": "HSE06, DD-r²SCAN, HISS and r²SCAN"}, "the_lower_barrier_on_the_curves_is": {"the electron's": "HSE06 and HISS", "the hole's": "r²SCAN"}, "the_electron's_capture_is": {"not inverted": "HSE06, DD-r²SCAN, HISS and r²SCAN"}, "the_hole's_capture_is": {"inverted": "HSE06, DD-r²SCAN, HISS and r²SCAN"}, "range_of_λ_among_the_hybrids_as_percent_of_its_mean": 13}, "atoms_in_HSE06": {"orbital_that_takes_the_carrier": "By Löwdin's projections at x = 0.5 and one k-point, which can make like atoms differ, it has 45% on P1 (mostly p), 12% on O4 (mostly p), 11% on O3 (mostly s) and 5% on Hf1 (mostly s), and 3% on the half of the atoms that is furthest from the defect.", "bonds_and_near_distances_that_change_most_Å_from_+1_to_0": ["O4–Hf1 3.567 → 2.822", "O4–P1 1.529 → 1.731", "O3–P1 1.528 → 1.645", "O2–P1 1.526 → 1.597", "Si1–O3 1.684 → 1.622", "O1–P1 1.510 → 1.570"], "columns": "atom | place at x = 0, in Å from the defect's middle | move to x = 1, in Å | moments at x = 0 and 1, in μB | Bader charges likewise", "nearest_atoms": ["Hf1 | -1.31 0.20 -0.96 | 0.15 -0.09 0.16 | 0.00 0.01 | 2.74 2.75", "P1 | 1.31 -0.20 0.96 | 0.14 -0.18 -0.04 | 0.00 0.52 | 3.95 3.08", "O1 | 0.47 0.45 -0.11 | 0.28 -0.15 -0.20 | 0.00 0.02 | -1.52 -1.49", "O2 | 1.40 0.74 2.16 | -0.08 -0.03 -0.07 | 0.00 0.04 | -1.63 -1.63", "O3 | 2.68 -0.51 0.35 | 0.32 0.38 0.07 | 0.00 0.14 | -1.63 -1.61", "O4 | 0.68 -1.50 1.46 | -0.64 0.20 -0.13 | 0.00 0.17 | -1.63 -1.58", "O5 | -2.02 1.79 -1.72 | 0.16 -0.13 0.00 | 0.00 0.00 | -1.49 -1.50", "O6 | -2.45 -0.46 0.41 | -0.04 0.05 0.06 | 0.00 0.00 | -1.48 -1.50", "O7 | -1.27 -1.14 -2.31 | -0.03 -0.03 0.10 | 0.00 0.00 | -1.49 -1.49", "Si1 | 3.61 0.03 -0.94 | 0.14 0.13 -0.04 | 0.00 0.02 | 3.35 3.34"]}, "curves_in_HSE06": {"columns": "x | Q in u½Å | the cell's energy in eV above its own minimum, of Hf_Si–P_Si(+1) | of Hf_Si–P_Si(0). Brackets mark a point that the curve leaves out, as one charge's electrons are changing their state there or before it, and a dash one that wasn't obtained.", "points": ["-0.69 | -4.76 | 2.611 | (3.528)", "-0.52 | -3.59 | 1.418 | (2.491)", "-0.35 | -2.44 | 0.622 | (1.804)", "-0.18 | -1.28 | 0.160 | (1.414)", "0.00 | 0.00 | 0.000 | (1.288)", "0.17 | 1.16 | 0.117 | (1.378)", "0.33 | 2.31 | 0.449 | (1.438)", "0.50 | 3.47 | 0.977 | 1.061", "0.67 | 4.62 | 1.684 | 0.520", "0.83 | 5.78 | 2.551 | 0.135", "1.00 | 6.93 | 3.552 | 0.000", "1.17 | 8.11 | 4.682 | 0.141", "1.35 | 9.38 | 5.968 | 0.591", "1.55 | 10.73 | 7.386 | 1.387", "1.76 | 12.20 | 8.965 | 2.582"]}, "host_crystal": {"primitive_cell_Å": ["4.9192 0.0000 0.0000", "-2.4596 4.2602 0.0000", "0.0000 0.0000 5.4160"], "supercell_matrix": [[-2, 1, 0], [-2, -3, 0], [2, 1, 2]], "nearest_image_Å": 13, "means_over_directions_in_r²SCAN": {"optical_permittivity": 2.4, "static_permittivity": 4.5, "mean_longitudinal_optical_phonon_meV": 124}, "masses_of_one_band_and_valley_in_HSE06": {"electron": {"density_of_states": 0.49, "harmonic_mean": 0.49}, "hole": {"density_of_states": 4.2, "harmonic_mean": 3.0}}}, "notes_on_the_results": {"notes_with_values_in_HSE06_unless_they_name_another_method": ["This Hf_Si–P_Si(+1) lies 0.02 eV above the lowest that was found at that charge. The level between the two charges' lowest states is at 6.33 eV from the valence band's edge.", "Hf_Si–P_Si(0) is never the lowest charge (a negative U), by at least 0.83 eV: +1 and -1 are equal at 5.50 eV from the valence band's edge.", "In HSE06, DD-r²SCAN, HISS and r²SCAN an atom moves by over 0.6 Å, so one straight vibration describes the change only roughly.", "In DD-r²SCAN the carrier changes its orbital on the defect between the minima. The curves keep to one orbital, so barriers beyond that change are less sure.", "A level that involves a strongly relaxed state can depend on the cell. "]}, "run_times": ["HSE06 relaxation and search for lower electronic states in our DFT code, 3 runs (144 atoms): 17 to 21 s each on one H100.", "HSE06 in our DFT code: both charges' relaxations, the points of both curves, and the searches for lower electronic states (144 atoms): 143 s on one H100.", "HSE06 relaxation of the perfect supercell, and band edges in the primitive cell, in our DFT code (144 atoms): 15 s on one H200.", "HSE06 electron–phonon couplings with the band edges in our DFT code (144 atoms): 77 s on one H100.", "DD-r²SCAN in our DFT code: both charges' relaxations, the points of both curves, and the searches for lower electronic states (144 atoms): 212 s on one H100.", "DD-r²SCAN relaxation of the perfect supercell, and band edges in the primitive cell, in our DFT code (144 atoms): 14 s on one H200.", "HISS in our DFT code: both charges' relaxations, the points of both curves, and the searches for lower electronic states (144 atoms): 235 s on one H100.", "HISS relaxation of the perfect supercell, and band edges in the primitive cell, in our DFT code (144 atoms): 24 s on one H200.", "r²SCAN in our DFT code: both charges' relaxations, the points of both curves, and the searches for lower electronic states (144 atoms): 558 s on 32 vCPUs (Intel Xeon 6975P-C).", "r²SCAN relaxation of the perfect supercell, and band edges in the primitive cell, in our DFT code (144 atoms): 10 s on 32 vCPUs (AMD EPYC)."]}